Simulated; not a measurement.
{"material": "amorphous Si₅₇Al₄₃ oxynitride with 36% N", "family": "silicate, aluminate and oxynitride glasses", "design": {"Al": 43, "Mg": 0, "Sr": 0, "La": 0, "Y": 0, "Sc": 0, "Ta": 0, "Ti": 0, "nitrogen": 36}, "nominal_atomic_percent": {"Si": 22.68, "Al": 17.11, "O": 38.53, "N": 21.67}, "method": "A learned potential (a NEP fitted to r²SCAN) cooled 16 melts of about 399 atoms from 3878 K at 7 K/ps in LAMMPS. Anions were kept from pairing in the melts, and any percentage of N in the name is of the anions. The densities and neighbours are the potential's, at 300 K, over the 16 that stayed amorphous. The mean coordination counts the anions around a cation, which lie within 2.4 Å of Al and 2.1 Å of Si, or 0.1 Å more for nitrogen. The neighbours are counted in the same way. The rest are means over small cells, which the potential quenched faster. r²SCAN in the DFT code relaxed the atoms without spin, in a cell whose volume the potential had set, and HSE06 was run on the result. A gap lies between a cell's highest filled and lowest empty levels at Γ, so tail and defect states count. The formation energy is from the elements' crystals and O₂ and N₂ molecules, with no correction. The quench is many orders of magnitude faster than any real melt's, and the glass has no hydrogen or pores, so a deposited film may be denser or lighter. This composition may crystallise, unmix or lose nitrogen when it is really melted.", "check_against_measurements": {"summary": "This method's density was compared with 56 measurements on bulk silicate, aluminate and oxynitride glasses, of which 23 were new after the potential's last refit. It was 4% low on average and 11% low at worst, in the only glass with Ta, and a change between two glasses was off by 3.7% (root mean square). Only one glass had Ti, and every one with nitrogen also had Mg, Sr, Sc, Y or La. The number density is the same quantity over the known mean mass, so it has the same errors. No deposited film was compared, and nor was any gap, formation energy or coordination number.", "properties": {"density": {"bar": "met", "least_change_taken_as_resolved": "8%"}, "number density": {"bar": "met", "least_change_taken_as_resolved": "8%"}}}, "density_g_per_cm3": {"mean": 2.799, "standard_error": 0.007}, "atoms_per_nm3": {"mean": 83.486, "standard_error": 0.199}, "mean_coordination": {"mean": 4.122, "standard_error": 0.009}, "formation_energy_ev_per_atom": {"mean": -2.245, "standard_error": 0.008}, "r2scan_gap_ev": {"mean": 3.594, "standard_error": 0.144}, "hse06_gap_ev": {"mean": 4.519, "standard_error": 0.152}, "each_glass_density_g_per_cm3": [2.758, 2.793, 2.821, 2.751, 2.816, 2.837, 2.81, 2.784, 2.812, 2.807, 2.76, 2.786, 2.79, 2.826, 2.835, 2.796], "neighbours": {"Al": {"O": {"number": 2.866, "distance_angstrom": 1.838}, "N": {"number": 1.413, "distance_angstrom": 1.898}}, "Si": {"O": {"number": 2.039, "distance_angstrom": 1.652}, "N": {"number": 1.965, "distance_angstrom": 1.731}}}, "small_cells": {"asked": 6, "relaxed": 6, "with_hse06": 6, "whose_relaxation_ended_early": 0, "with_crystalline_order": 0}, "run_times": ["a learned potential's quench at 7 K/ps in LAMMPS, 4 melts to a run, 4 runs (397 to 402 atoms): 5,010 to 5,038 s each on 4 vCPUs (AMD EPYC).", "a learned potential's quench of 6 small cells in LAMMPS (78 atoms): 215 s on 4 vCPUs (AMD EPYC).", "r²SCAN relaxation, 6 runs (78 to 83 atoms): 15 to 22 s each on 16 vCPUs (AMD EPYC, Intel Xeon).", "r²SCAN single point, 6 runs (78 to 83 atoms): 5 to 7 s each on 16 vCPUs (AMD EPYC, Intel Xeon).", "HSE06 single point, 6 runs (78 to 83 atoms): 11 to 36 s each on 16 vCPUs (AMD EPYC, Intel Xeon)."]}